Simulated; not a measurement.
{"step": "CH3CH2I* → C2H5* + I*", "covered_by": "CH2CHCH2*, 3 in the cell, or 3.0 a nm²", "face": "Rh(111)", "about": "Part of a network of reactions for the thermal atomic layer deposition of Rh on itself. The slab was cut from the crystal at rev-vdW-DF2's lattice (a = 3.811 Å), and is 6.6 Å thick, with its lowest 50% of atoms held. In rev-vdW-DF2's tests of this slab with Cl, CO and an adatom, a finer k-mesh than the energies' moved an energy of adsorption by up to 0.01 eV (0.6%), a wider cell (where the site was the same) by 0.04 eV (2.1%), and more held layers by 0.06 eV (3.0%), where the percentages are of those energies' mean size. The clean slab has no moment in rev-vdW-DF2, but r²SCAN+rVV10 has a magnetic state that is 3 meV an atom lower, which isn't used.", "method": "Plane-wave PAW DFT in our DFT code. rev-vdW-DF2 made the structures and vibrations, from starts that learned potentials proposed, and r²SCAN+rVV10, optB88-vdW and RPBE are single points on those structures. optB88-vdW is close kin to rev-vdW-DF2, so their agreement shows little. RPBE has no dispersion, so it binds large fragments too weakly, to the slab and to each other. A star marks what is adsorbed. Energies are electronic, with no zero-point energy unless they say so. PET-MAD ran with D3 dispersion. The slab is Rh64, with its lowest 32 atoms held, in a cell of 1.01 nm² by 25 Å, with a dipole correction. Its k-mesh is 2×2 shifted for structures and 3×3 shifted for energies, which are extrapolated from a Gaussian smearing of 0.2 eV. Each energy had a search for lower electronic states. rev-vdW-DF2's also tested for a magnet, and the other methods have spin only where it found one. In a bond or a structure the slab's atoms are marked (s) and the layer's (l), and z is from the slab's highest atom under the layer alone. Atoms count as bonded within 1.22 times the sum of their covalent radii plus 0.1 Å, and hollows of different stacking aren't told apart. Wavenumbers are with the slab held still, so by the reduced mass the stretch of a bond to one of its atoms is too low, by up to about half where that atom is much the lighter. The layer is held still too, so the stretch of a heavy atom's bond to one of its light atoms can be several times too low. The layer's copies are spectators, and whatever the equation names is added to them. Every structure has that same count, which stay whole on the slab but are arranged anew, and its energy is taken against the layer alone, as its own search arranged it, which needn't be the lowest way. What is added can squeeze the spectators into the rest of a small cell, which can cost more than on a wide face at this coverage. Only a metal atom that is added, bare or in a complex, may bond to spectators, and not if one of its ligands is their like. Any other bond to one counts as another species, and so as another step. Whether such a layer would form, or last at a process's temperature, isn't tested here. Each reactant and product is at its lowest found, in a cell of its own with the whole layer.", "the_layer_alone_in_rev-vdW-DF2": {"copies_by_their_bonds": {"C to 1 Rh (×3)": 3}}, "search": "The learned potential PET-MAD began 18 scans and 40 guesses with the bonds half made, tried tops in 112 further arrangements of the spectators, and refined the lowest. DFT tried 3 of its lowest paths, and a lower one may exist. Moves between sites, of the spectators too, are taken to be faster than the step.", "known_errors": ["Against 15 barriers of small molecules on Ru, Rh, Ir and NiAl, derived from measurements (three are those of functionals that match molecular beams, one of them RPBE), the mean absolute error was 0.41 eV (46% of the mean size) in rev-vdW-DF2, 0.50 (55%) in r²SCAN+rVV10, 0.35 (39%) in optB88-vdW and 0.16 (18%) in RPBE. On average rev-vdW-DF2 put the 7 from the gas 0.56 eV (77%) too low, the 5 splittings on the surface 0.29 eV (31%) too low and the 3 recombinations 0.28 eV (22%) too high. In rev-vdW-DF2, 29 differences between them of over 0.2 eV (0.87 on average) were 58% off, and 86% had the right sign. So rev-vdW-DF2 missed our pass mark (0.2 eV and 25%, with differences under 50% off and 85% right in sign). RPBE met it. Trends between faces are barely tested. No measured case had a halogen, a precursor or a large ligand, or was on Mo or a silicide.", "That check is of clean faces. Among spectators only two values were checked, water's binding among O on Ru and CO's barrier to burning among O on Rh (with 0.44 of a layer, against the measured 0.5), and the mean absolute error was 0.18 eV (20% of the mean size) in rev-vdW-DF2, 0.33 (37%) in r²SCAN+rVV10, 0.18 (21%) in optB88-vdW and 0.27 (30%) in RPBE. These are too few for a pass.", "A lower arrangement may exist. A fragment that is no step's reactant has seldom had such a start.", "Of 161 random states and tops on covered faces, a search twice as long from another seed found one lower by over 0.1 eV for 29 (18%), by 1.12 eV at most, and only a higher one for 25. It found one for 1 of the 2 that had none.", "In 14 random cases with no spin in the narrower cells, VASP's r²SCAN+rVV10 gave the saddles' heights over their two ends within 0.008 eV of this program's on average (1.0% of their mean size), and 0.04 eV at worst."], "outcome": "The top is a saddle that was converged on DFT's forces, with a negative curvature along its mode. DFT relaxations from its two sides gave the structures before and after it. Those could stop at 0.05 eV/Å, so either may be a shelf and no true minimum.", "top_above_the_reactants_eV": {"covered": {"rev-vdW-DF2": 0.46, "r²SCAN+rVV10": 0.42, "optB88-vdW": 0.48, "RPBE": 0.85, "range": "0.43 eV, 78% of their mean size (0.06 eV without RPBE)"}, "clean": {"rev-vdW-DF2": 0.39, "r²SCAN+rVV10": 0.39, "optB88-vdW": 0.4, "RPBE": 0.54}}, "top_above_the_free_molecule_eV": {"covered": {"rev-vdW-DF2": -0.52, "r²SCAN+rVV10": -0.76, "optB88-vdW": -0.52, "RPBE": 1.16, "range": "1.92 eV, 259% of their mean size (0.24 eV without RPBE)", "signs": "differ, but only by RPBE's"}, "clean": {"rev-vdW-DF2": -0.95, "r²SCAN+rVV10": -1.18, "optB88-vdW": -0.92, "RPBE": 0.22}}, "top_above_the_products_eV": {"covered": {"rev-vdW-DF2": 1.82, "r²SCAN+rVV10": 2.02, "optB88-vdW": 1.84, "RPBE": 1.66, "range": "0.36 eV, 20% of their mean size (0.20 eV without RPBE)"}, "clean": {"rev-vdW-DF2": 1.6, "r²SCAN+rVV10": 1.79, "optB88-vdW": 1.61, "RPBE": 1.55}}, "reaction_energy_eV": {"covered": {"rev-vdW-DF2": -1.36, "r²SCAN+rVV10": -1.6, "optB88-vdW": -1.36, "RPBE": -0.82, "range": "0.78 eV, 61% of their mean size (0.24 eV without RPBE)", "signs": "agree"}, "clean": {"rev-vdW-DF2": -1.21, "r²SCAN+rVV10": -1.4, "optB88-vdW": -1.21, "RPBE": -1.01}}, "rise_of_the_top_from_the_clean_face_eV": {"rev-vdW-DF2": 0.43, "r²SCAN+rVV10": 0.42, "optB88-vdW": 0.41, "RPBE": 0.93, "range": "0.52 eV, 95% of their mean size (0.02 eV without RPBE)", "signs": "agree"}, "rates": {"about": "By transition-state theory, at kT/h over the highest in free energy of the top and the two sides, with no tunnelling, diffusion or count of equivalent paths. Where two fragments meet, a constant is per site, and is to be multiplied by both coverages. The adsorbate's atoms vibrate harmonically on a rigid slab, with imaginary modes and those under 50 cm⁻¹ raised to that, which understates the entropy of what is loosely bound. They leave out the layer's own vibrations and the entropy of its arrangements.", "°C": [200, 300, 400], "forward": {"rev-vdW-DF2_zero_point_change_to_the_top_eV": -0.05, "rev-vdW-DF2_prefactor_over_the_top_at_300_°C_per_s": "8.9e+11", "log10_rate_constant_per_s": {"rev-vdW-DF2": [7.6, 8.4, 8.9], "r²SCAN+rVV10": [8.0, 8.7, 9.2], "optB88-vdW": [7.4, 8.2, 8.8], "RPBE": [3.5, 5.0, 6.0], "range": [4.5, 3.7, 3.2], "range_without_RPBE": [0.6, 0.5, 0.4]}}, "backward": {"rev-vdW-DF2_zero_point_change_to_the_top_eV": -0.03, "rev-vdW-DF2_prefactor_over_the_top_at_300_°C_per_s": "4.6e+12", "log10_rate_constant_per_s": {"rev-vdW-DF2": [-6.5, -3.1, -0.7], "r²SCAN+rVV10": [-8.6, -4.8, -2.2], "optB88-vdW": [-6.7, -3.3, -0.9], "RPBE": [-4.8, -1.7, 0.5], "range": [3.8, 3.1, 2.7], "range_without_RPBE": [2.1, 1.7, 1.5]}}, "from_the_gas": {"about": "Of an ideal gas that is trapped at every collision, and then either leaves or takes this step, on 15 sites a nm². It assumes a free way to where the path begins, which may be a ready hole in the layer, so the real chance may be orders of magnitude lower.", "collisions_per_site_and_s_at_10_Pa": [6500.0, 5900.0, 5400.0], "log10_chance_per_collision_if_the_way_in_is_free": {"rev-vdW-DF2": [0.0, -0.1, -0.2], "r²SCAN+rVV10": [0.0, 0.0, 0.0], "optB88-vdW": [0.0, -0.1, -0.2], "RPBE": [-16.3, -14.0, -12.4], "range": [16.3, 14.0, 12.4], "range_without_RPBE": [0.0, 0.1, 0.2]}}}, "in_rev-vdW-DF2": {"apart": {"CH3CH2I*": "I to 3 Rh", "C2H5*": "C to 1 Rh", "I*": "I to 3 Rh"}, "along_the_path": {"before": {"eV_against_the_top_on_the_structures_mesh": -0.5, "parting_C5–I8_Å": 2.28, "bonded": "I to 3 Rh"}, "top": {"eV_against_the_top_on_the_structures_mesh": 0.0, "parting_C5–I8_Å": 2.85, "bonded": "I to 3 Rh"}, "after": {"eV_against_the_top_on_the_structures_mesh": -0.94, "parting_C5–I8_Å": 3.38, "bonded": "C to 1 Rh; I to 3 Rh"}}, "at_the_top": {"bonds_to_the_slab_Å": {"I8–Rh(s)": [2.59, 2.65, 2.75]}, "own_bonds_Å": {"C1–H2": 1.1, "C1–H3": 1.11, "C1–H4": 1.1, "C1–C5": 1.49, "C5–H6": 1.09, "C5–H7": 1.1}, "bader_charge_e": -0.04, "bader_charges_e": {"C1": 0.03, "H2": 0.02, "H3": 0.01, "H4": -0.0, "C5": -0.14, "H6": 0.02, "H7": 0.02, "I8": 0.02}, "work_function_eV": {"the_layer_alone": 4.13, "with_it": 3.96}, "wavenumbers_cm-1": "251i 69 85 94 107 125 163 195 224 432 717 815 954 1041 1168 1342 1394 1415 1431 2865 2950 2964 3002 3097", "to_the_nearest_spectators_Å": ["H7–H(l) 2.03", "I8–H(l) 3.03", "I8–H(l) 3.17"], "structure_Å": "C1 0.00 0.00 3.72; H2 0.23 0.93 3.17; H3 0.90 -0.23 4.32; H4 -0.82 0.22 4.42; C5 -0.33 -1.13 2.80; H6 -0.94 -1.95 3.18; H7 0.47 -1.44 2.11; I8 -2.74 0.10 1.93; Rh(s) -2.96 -1.48 -0.19; Rh(s) -4.30 0.91 -0.19; Rh(s) -1.56 0.93 -0.21; H(l) 1.82 -2.91 2.50; H(l) -5.28 -1.45 2.50; H(l) -3.68 -2.88 2.49"}}, "notes": ["In RPBE the reactant lies above the free molecule at this structure, so barriers and rates from that state mean little there."], "doubts": ["The barrier to getting through the layer from the gas has no estimate here, and may be what limits this step."], "run_times": ["a search for a fragment's layers with the learned potential PET-MAD (136 atoms): 3,012 s on 16 vCPUs (AMD EPYC).", "anneals by molecular dynamics, and relaxations with a learned potential, and not DFT (88 atoms): 107 s on one shared H100.", "relaxations with a learned potential, and not DFT (88 atoms): 1 s on one shared H100.", "rev-vdW-DF2 relaxation of a slab in our DFT code, 5 runs (88 atoms): 69 to 105 s each on 16 vCPUs (AMD EPYC).", "rev-vdW-DF2 single point on a slab in our DFT code, with a search for lower electronic states, 3 runs (88 to 96 atoms): 38 to 697 s each on 16 vCPUs (AMD EPYC, Intel Xeon).", "a search for a fragment's poses with the learned potential PET-MAD (72 atoms): 374 s on 16 vCPUs (AMD EPYC).", "a search for a step's saddles with the learned potential PET-MAD, 2 runs (72 to 96 atoms): 909 to 2,094 s each on 16 vCPUs (AMD EPYC).", "a search for a fragment's poses among spectators with the learned potential PET-MAD (96 atoms): 553 s on 16 vCPUs (Intel Xeon).", "rev-vdW-DF2 search for a saddle and its ends in our DFT code, with the learned potential PET-MAD choosing the steps (96 atoms): 2,208 s on 16 vCPUs (Intel Xeon).", "r²SCAN+rVV10 single point on a slab in our DFT code, with a search for lower electronic states, 2 runs (88 to 96 atoms): 129 to 346 s each on 16 vCPUs (AMD EPYC, Intel Xeon).", "optB88-vdW single point on a slab in our DFT code, with a search for lower electronic states, 2 runs (88 to 96 atoms): 55 to 150 s each on 16 vCPUs (AMD EPYC, Intel Xeon).", "RPBE single point on a slab in our DFT code, with a search for lower electronic states, 2 runs (88 to 96 atoms): 44 to 56 s each on 16 vCPUs (AMD EPYC).", "rev-vdW-DF2 force constants of an adsorbate by finite differences in our DFT code, 2 runs (96 atoms): 418 to 770 s each on 16 vCPUs (AMD EPYC, Intel Xeon)."]}